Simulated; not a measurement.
{"formula": "Ba2CoMoO6", "space_group": "Fm-3m", "property": "surface energy and band edges", "of": {"face": "(1 1 1)", "termination": "half a plane of Co, with BaO3 at 1.21 Å beneath it as cut"}, "method": {"name": "r²SCAN+U (U = 2.3 eV on Co and 2.7 eV on Mo) on a slab", "program": "dft"}, "notes": ["The cut leaves half of one plane on each side, and a face that ends in a whole plane can have very different values.", "The cut breaks 21.1 Ba–O (2.87 to 2.88 Å) and 10.5 Co–O (2.13 Å) bonds per nm², for the two new faces together.", "In the slab's middle, the orbitals that have a U started from the crystal's own filling. Near its faces they went on from a thinner slab's, which had started from that too. The free atoms were slightly shaken. The outer ions' other fillings weren't searched, and one may lie lower.", "The slab is bare and stoichiometric. A learned potential (PET-OMat) chose its cut and starting positions, from which r²SCAN+U relaxed it, with its middle held.", "The remaining notes are on the crystal's structure and ground state.", "In our tests on oxides, the gap in r²SCAN with a U missed measured ones by 0.5 eV on average, and was about as often too wide as too narrow.", "r²SCAN+U can choose the wrong magnetic order, or give one to a crystal that really has none."], "caution": "Some of these results are doubtful; see the notes after them.", "structure": {"cell": {"a": 8.104}, "sites": [["Ba", "8c", 0.25, 0.25, 0.25], ["Co", "4a", 0, 0, 0], ["Mo", "4b", 0.5, 0.5, 0.5], ["O", "24e", 0.2623, 0, 0]], "relaxed_in": "r²SCAN+U (U = 2.3 eV on Co and 2.7 eV on Mo)", "starting_structure": "a measured one from the Crystallography Open Database", "slab": {"atoms": 120, "thickness_A": 28.1, "surface_cell": {"a": 5.73, "b": 9.92, "gamma": 89.9}}}, "values": {"surface_energy_J_per_m2": null, "ionisation_energy_eV": null, "electron_affinity_eV": null}, "ground_state": {"method": "r²SCAN+U", "program": "dft", "energy_above_hull_meV_per_atom": 0, "magnetic_order": "antiferromagnetic"}, "notes_on_the_results": {"notes": ["The slab, or the cell that it's set against, may not have kept the crystal's state of spins and orbitals. So its figures are unreliable, and none is given as a value."], "on_the_method": {"known_error": "None applies, since it gives no value."}}, "run_times": {"this_property": ["The learned potential PET-OMat, first guess at the structure, which DFT may not use (20 atoms): 8 s on 4 vCPUs (Intel Xeon).", "The learned potential PET-OMat, screening and relaxations of candidate slabs, 4 runs: from 81 s (at most 96 atoms, 1 face) to 4.0 min (at most 200 atoms, 2 faces) on 16 vCPUs, summing to 9.9 min.", "r²SCAN+U relaxation in a fixed cell, 11 runs (spin-polarised): from 59 s (20 atoms, 48 k-points, 6 steps) to 15 min (120 atoms, 6 k-points, cell with vacuum, 8 steps) on 16 vCPUs (AMD EPYC), summing to 69 min.", "r²SCAN+U single point, 14 runs (spin-polarised): from 16 s (20 atoms, 81 k-points) to 6.7 min (120 atoms, 9 k-points, cell with vacuum) on 16 vCPUs (AMD EPYC), summing to 37 min.", "r²SCAN+U single point (20 atoms, 48 k-points, spin-polarised): 39 s on 4 vCPUs (AMD EPYC).", "r²SCAN+U single point with band energies, 4 runs (spin-polarised, cell with vacuum): from 8.1 min (100 atoms, 8 k-points, bands at 22 k-points) to 19 min (120 atoms, 12 k-points, bands at 22 k-points) on 16 vCPUs (AMD EPYC), summing to 46 min.", "r²SCAN+U single point with band energies (20 atoms, 30 k-points, bands at 1 k-point, spin-polarised): 24 s on 4 vCPUs (AMD EPYC).", "HSE06 single point with band energies (20 atoms, 30 k-points, bands at 3 k-points, spin-polarised): 93 s on 16 vCPUs (AMD EPYC).", "HSE06 single point (80 atoms, 4 k-points, spin-polarised, cell with vacuum): 4.3 h on 32 vCPUs (AMD EPYC).", "HSE06 single point, with its SCF unconverged, 4 runs (60 atoms, 6 k-points, spin-polarised, cell with vacuum): 12 to 43 min each on 16 vCPUs (AMD EPYC), summing to 97 min.", "Together these used 206 vCPU-hours.", "These runs were for 4 cuts of its faces together."]}}